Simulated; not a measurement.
{"formula": "Tb2SnS5", "space_group": "Pbam", "property": "relaxed structure and formation energy", "method": {"name": "r²SCAN", "program": "our DFT code", "known_error": "On compounds of trivalent lanthanides with 4f in the core in our tests, it missed measured volumes by 1.5% and five formation enthalpies by 0.1 eV per atom on average. Its competing phases and elements may have used any of our builds. Put on one zero, their energies agreed within 0.13 meV per atom in nine of ten, but about one magnetic run in fifty ended in another state."}, "notes": ["A learned potential took the relaxation's first steps, and DFT finished it. No distortion of lower symmetry was looked for, except any that an order of spins or orbitals brings, so the crystal may be unstable against one.", "The values with spin–orbit coupling rest on a further run, with no atom moved. All the others leave it out.", "The hull is built from a list of measured and predicted phases of these elements, in the same method. Most of those were relaxed by a learned potential and then loosely by DFT, which in a few left the potential's cell as it was.", "A label such as S1 counts that element's sites, in the structure's order.", "Our list of phases has no other structure of this formula, so none was compared.", "Tb is calculated as trivalent, with its 4f electrons held in the core, so their moment and levels are left out. Its PAW file is pslibrary's, regenerated with an added f projector that was set by agreement with VASP.", "Holding 4f in the core leaves false steps in formation energy from one lanthanide to the next. The energy above the hull mostly cancels these steps. A frozen 4f shell overstates the lanthanides' contraction. In our r²SCAN tests against measured cells, insulators' volumes were typically 2% too large with Pr or Nd and 1 to 2% too small with Dy to Tm, against 0.5% too large with Y, La or Lu.", "Its values with spin–orbit coupling are our DFT code's without it, plus the changes that VASP finds in r²SCAN, since our DFT code can't add it with our PAW files that hold 4f electrons in the core."], "caution": "Some of these results are doubtful; see the notes after them.", "structure": {"cell": {"a": 7.758, "b": 11.346, "c": 3.809}, "sites": [["Tb", "4g", 0.0277, 0.3268, 0], ["Sn", "2b", 0, 0, 0.5], ["S", "2d", 0, 0.5, 0.5], ["S", "4g", 0.1686, 0.0964, 0], ["S", "4h", 0.1765, 0.806, 0.5]], "relaxed_in": "r²SCAN", "before_relaxation": {"source": "a measured one from the Crystallography Open Database", "space_group": "Pbam", "cell": {"a": 7.717, "b": 11.246, "c": 3.806}, "sites": [["Tb", "4g", 0.034, 0.3272, 0], ["Sn", "2b", 0, 0, 0.5], ["S", "2d", 0, 0.5, 0.5], ["S", "4g", 0.1717, 0.0931, 0], ["S", "4h", 0.1731, 0.8049, 0.5]]}}, "values": {"formation_energy_eV_per_atom": -1.683, "energy_above_hull_meV_per_atom": 8, "band_gap_eV": 0.46, "gap_is_direct": false, "least_direct_gap_eV": 0.51, "density_g_per_cm3": 5.91, "volume_Å3_per_atom": 20.96, "magnetic_order_without_4f_moments": "none", "formation_energy_with_spin_orbit_eV_per_atom": -1.676, "band_gap_with_spin_orbit_eV": 0.46, "least_direct_gap_with_spin_orbit_eV": 0.5, "dimensions_of_bonding": 3, "is_polar": false, "nearest_neighbours_Å": {"Sn–S": 2.56, "Tb–S": 2.74}, "neighbours": {"Tb": "8 S at 2.74 to 2.99 Å [1 more S at 3.86 Å]", "Sn": "6 S (4 at 2.56 and 2 at 2.59 Å) [SnS₆ octahedron, angles 84 to 96°]", "S1": "4 Tb at 2.74 Å", "S2": "2 Sn at 2.56 Å (96° apart) and 2 Tb at 2.83 and 2.92 Å", "S3": "1 Sn at 2.59 Å and 4 Tb (2 at 2.90 and 2 at 2.99 Å)"}, "shortest_distances_of_other_pairs_Å": {"Tb–Tb": 3.81, "Sn–Sn": 3.81}, "lowest_mixture_of_other_formulas": [{"formula": "Tb2S3", "space_group": "Pnma", "share_of_atoms": 0.625, "formation_energy_eV_per_atom": -2.41, "structure_is_from": "the Materials Project"}, {"formula": "SnS2", "space_group": "P-3m1", "share_of_atoms": 0.375, "formation_energy_eV_per_atom": -0.492, "structure_is_from": "the Materials Project"}], "energy_above_that_mixture_meV_per_atom": 8}, "measured": ["Measured at an unlisted temperature: a = 7.717 Å, b = 11.246 Å and c = 3.806 Å (Daszkiewicz et al., Acta Crystallographica B, 2008; COD 2104056). The relaxed volume is 1.5% larger. In the measured cell, the relaxed fractional coordinates put every atom within 0.05 Å of its measured place.", "Measured: density 6.002 g/cm³ (orthorhombic, from X-ray cell).", "Measured: volume 20.64 Å³/atom (293 K, diffraction)."], "notes_on_the_results": {"notes": ["With a gap as narrow as this crystal's, r²SCAN can put the wrong valley lowest, as it does in Ge.", "Through its 8 S, Tb shares faces with 4 Tb, edges with 1 Tb and 2 Sn, and corners with 6 Tb and 4 Sn. Through its 6 S, Sn shares edges with 4 Tb and 2 Sn, and corners with 8 Tb.", "The formation energy is relative to hcp Tb (taken without spin, though weak 5d moments would lower that metal by about 20 meV per atom in r²SCAN with 4f frozen), grey Sn and orthorhombic S₈.", "The relaxed crystal is itself among the listed phases, one from the Materials Project, and the Materials Project or the COD lists a sample in its space group.", "No moments survive from a start with parallel spins.", "The band gap is indirect, from a point near k = (0, 0, 0.12) to Γ. At their nearest, the two edges' k-points lie 0.19 Å⁻¹ apart. The least direct gap lies at Γ. Here k is in the reciprocal axes of the conventional cell.", "In VASP's r²SCAN, the gap with spin–orbit coupling is 0.46 eV, against 0.46 eV without it.", "In r²SCAN, a gap as narrow as this crystal's is often half the real one, or less."]}, "run_times": {"relaxation_and_ground_state": ["Our DFT code, r²SCAN single point, 3 runs (16 atoms): from 14 s (120 k-points) to 18 s (24 k-points, spin-polarised) on 4 vCPUs (AMD EPYC), summing to 48 s.", "Our DFT code, r²SCAN relaxation (16 atoms, 60 k-points, 6 steps): 13 s on 16 vCPUs (AMD EPYC).", "Our DFT code, r²SCAN single point with band energies (16 atoms, 72 k-points, bands at 88 k-points): 14 s on 16 vCPUs (AMD EPYC).", "Our DFT code, r²SCAN single point with band energies (16 atoms, 72 k-points, bands at 11 k-points): 17 s on 4 vCPUs (AMD EPYC)."]}}